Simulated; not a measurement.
{"formula": "SrCa2Bi2", "space_group": "P-3m1", "property": "phonon spectrum", "method": {"name": "harmonic phonons by finite displacements in r²SCAN+rVV10", "program": "The DFT code for the forces and phonopy 4.13 for the interpolation, with our own scripts for the force constants and sums", "known_error": "In our tests of r²SCAN on insulators without moments, the highest optical frequency at Γ, without any longitudinal shift, was typically 1.3% from the measured one (91 crystals) and the entropy at 298 K 1.2% (62), with nine in ten within about 6 and 4%, but one soft polar mode was 30% too low."}, "notes": ["The force constants are from frozen waves at 8 distinct wavevectors, on a superlattice that is at least 16 Å across.", "The LO–TO splitting is from Born charges and ε∞ found by perturbation theory with r²SCAN.", "The optical frequencies at Γ are without the shift of the longitudinal modes.", "The sums over the modes are given whether or not the crystal survives to each temperature, and leave out anharmonicity and thermal expansion.", "An instability between the calculated wavevectors could be missed, as could a weak one to a uniform strain.", "The Debye temperature is that of a Debye spectrum with the same mean frequency, and can lie far from the usual one, which rests on the sound waves.", "The dispersion's lines are in the reciprocal axes of the conventional cell, and run from Γ up to the wave that doubles the primitive cell. A point with * is interpolated, which is least sure for the lowest branches, and can make a real mode imaginary. At ζ = 0 the longitudinal modes have their shift for that direction.", "The vibrations are calculated without spin–orbit coupling, which can shift them with such heavy atoms.", "The remaining notes are on the crystal's structure and ground state.", "Without spin–orbit coupling, the gap in r²SCAN+rVV10 of a compound of Pb, Bi or Po can be far wider than the real one, as it is in PbTe and Bi₂Te₃.", "With spin–orbit coupling a gap in r²SCAN+rVV10 is usually too narrow, so it needn't be nearer the real one than the gap without."], "structure": {"cell": {"a": 5.196, "c": 8.036}, "sites": [["Sr", "1a", 0, 0, 0], ["Ca", "2d", "1/3", "2/3", 0.3542], ["Bi", "2d", "1/3", "2/3", 0.765]], "relaxed_in": "r²SCAN+rVV10", "starting_structure": "a calculated one from the Alexandria database"}, "values": {"has_imaginary_modes": false, "highest_frequency_cm-1": 211, "optical_frequencies_at_gamma_cm-1": [58, 58, 75, 91, 91, 100, 157, 158, 167, 167, 183, 183], "highest_longitudinal_frequency_at_gamma_cm-1": 188, "frequencies_at_zone_boundary_cm-1": {"L": [36, 44, 56, 62, 77, 82, 84, 84, 97, 134, 142, 165, 186, 195, 211], "A": [39, 39, 42, 42, 45, 60, 92, 92, 117, 162, 166, 167, 167, 182, 182], "M": [42, 56, 57, 60, 75, 79, 85, 87, 95, 137, 146, 164, 187, 195, 195]}, "dispersion_cm-1": {"(ζ, 0, 0)": {"ζ = 0": [0, 0, 0, 58, 58, 75, 91, 100, 102, 157, 158, 167, 183, 183, 188], "ζ = 1/8*": [16, 19, 30, 59, 61, 73, 90, 99, 101, 151, 155, 167, 183, 185, 190], "ζ = 1/4*": [30, 37, 55, 60, 66, 69, 88, 96, 99, 143, 150, 166, 185, 190, 193], "ζ = 3/8*": [39, 49, 61, 61, 72, 73, 86, 91, 96, 139, 146, 164, 187, 193, 195], "ζ = 1/2": [42, 56, 57, 60, 75, 79, 85, 87, 95, 137, 146, 164, 187, 195, 195]}, "(ζ, ζ, 0)": {"ζ = 0": [0, 0, 0, 58, 58, 75, 91, 100, 102, 157, 158, 167, 183, 183, 188], "ζ = 1/6": [35, 41, 60, 62, 67, 68, 86, 96, 97, 141, 148, 166, 186, 191, 193], "ζ = 1/4*": [46, 53, 59, 69, 73, 75, 84, 91, 91, 139, 143, 165, 188, 192, 193], "ζ = 1/3": [50, 56, 56, 73, 78, 78, 86, 86, 86, 140, 140, 166, 189, 191, 191], "ζ = 1/2": [42, 56, 57, 60, 75, 79, 85, 87, 95, 137, 146, 164, 187, 195, 195]}, "(0, 0, ζ)": {"ζ = 0": [0, 0, 0, 58, 58, 75, 91, 91, 121, 158, 167, 167, 170, 183, 183], "ζ = 1/8*": [11, 11, 14, 57, 57, 74, 91, 91, 121, 159, 167, 167, 170, 183, 183], "ζ = 1/4*": [22, 22, 27, 53, 53, 70, 92, 92, 119, 160, 167, 167, 169, 182, 182], "ζ = 3/8*": [32, 32, 39, 48, 48, 65, 92, 92, 118, 161, 167, 167, 167, 182, 182], "ζ = 1/2": [39, 39, 42, 42, 45, 60, 92, 92, 117, 162, 166, 167, 167, 182, 182]}}, "density_of_states": {"bin_width_cm-1": 20, "percent_of_modes": [0, 5, 17, 17, 19, 1, 5, 8, 7, 17, 3]}, "mean_frequency_cm-1": 109, "mean_frequency_by_element_cm-1": {"Sr": 90, "Ca": 160, "Bi": 68}, "debye_temperature_of_the_mean_frequency_K": 210, "widest_gap_cm-1": 13, "branch_groups": [{"branches": 9, "range_cm-1": [0, 121], "kinetic_energy_percent": {"Bi": 62, "Sr": 31}}, {"branches": 6, "range_cm-1": [134, 211], "kinetic_energy_percent": {"Ca": 89}}], "zero_point_energy_meV_per_atom": 20.3, "vibrational_free_energy_meV_per_atom": {"50 K": 19, "100 K": 11, "200 K": -18, "298 K": -59, "600 K": -229, "1000 K": -514}, "vibrational_entropy_J_per_K_mol_atoms": {"50 K": 8.5, "100 K": 20.0, "200 K": 35.2, "298 K": 44.8, "600 K": 62.0, "1000 K": 74.6}, "isochoric_heat_capacity_J_per_K_mol_atoms": {"50 K": 12.8, "100 K": 19.9, "200 K": 23.4, "298 K": 24.2, "600 K": 24.8, "1000 K": 24.9}, "isochoric_specific_heat_at_298_K_J_per_g_K": 0.207, "mean_on_site_force_constant_N_per_m": {"Sr": 45, "Ca": 65, "Bi": 71}, "rms_displacement_along_one_axis_at_298_K_Å": {"Sr": 0.123, "Ca": 0.122, "Bi": 0.114}, "rms_displacement_along_one_axis_at_0_K_Å": {"Sr": 0.049, "Ca": 0.056, "Bi": 0.038}, "rms_displacement_by_axis_at_298_K_Å": {"Sr": {"c": 0.117, "perpendicular to c": 0.126}, "Ca": {"c": 0.132, "perpendicular to c": 0.117}, "Bi": {"c": 0.123, "perpendicular to c": 0.11}}}, "ground_state": {"method": "r²SCAN+rVV10", "program": "dft", "energy_above_hull_meV_per_atom": 0, "magnetic_order": "none"}, "notes_on_the_results": {"notes": ["The zone's boundary is listed only where a wave doubles the cell. The softest mode there has 77% of its kinetic energy on Bi, 12% on Sr and 11% on Ca. Bi moves furthest."]}, "run_times": {"this_property": ["r²SCAN+rVV10 single point, 7 runs (5 atoms, 144 k-points): 8 to 21 s each on 4 vCPUs (AMD EPYC), summing to 2.2 min.", "r²SCAN+rVV10 single point, 30 runs: from 11 s (10 atoms, 72 k-points) to 47 s (30 atoms, 24 k-points) on 16 vCPUs (AMD EPYC), summing to 11 min.", "r²SCAN DFPT permittivity and Born charges with their ground state (5 atoms, 144 k-points, 486-point k-mesh for the density and further k-points of its own for the field's response): 27 s on 16 vCPUs (AMD EPYC).", "phonopy, phonon spectrum and thermal properties from given force constants (5 atoms): 2 s on 4 vCPUs (AMD EPYC).", "phonopy, phonon density of states from given force constants (5 atoms): 2 s on 4 vCPUs (AMD EPYC).", "phonopy, phonon dispersion from given force constants (5 atoms): 2 s on 4 vCPUs (AMD EPYC).", "Together these used 3.3 vCPU-hours."]}}